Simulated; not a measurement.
{"fragment": "CCCHCHO", "formula": "C4H2O", "face": "Rh(100)", "about": "Part of a network of reactions for the thermal atomic layer deposition of Rh on itself. The slab was cut from the crystal at rev-vdW-DF2's lattice (a = 3.811 Å), and is 7.6 Å thick, with its lowest 60% of atoms held. In rev-vdW-DF2 its surface energy is 14% above that of the lowest face that was tried, (111). In rev-vdW-DF2's tests of this slab with Cl, CO and an adatom, a finer k-mesh than the energies' moved an energy of adsorption by up to 0.01 eV (0.6%), a wider cell (where the site was the same) by 0.007 eV (0.4%), and more held layers by 0.02 eV (1.1%), where the percentages are of those energies' mean size.", "method": "Plane-wave PAW DFT. rev-vdW-DF2 made the structures and vibrations, from starts that learned potentials proposed, and r²SCAN+rVV10, optB88-vdW and RPBE are single points on those structures. optB88-vdW is close kin to rev-vdW-DF2, so their agreement shows little, and RPBE has no dispersion, so it binds large fragments too weakly. A star marks what is adsorbed. Each fragment is alone in its cell on a clean face, where a film that grows is crowded and rough. Energies are electronic, with no zero-point energy unless they say so. The slab is Rh80, with its lowest 48 atoms held, in a cell of 1.16 nm² by 25 Å, with a dipole correction. Its k-mesh is 2×2 shifted for structures and 3×3 for energies, which are extrapolated from a Gaussian smearing of 0.2 eV. Each energy had a search for lower electronic states. rev-vdW-DF2's also tested for a magnet, and the other methods have spin only where it found one. Free molecules and solids were relaxed in rev-vdW-DF2 too, in cells and meshes of their own, and each method has one cutoff for them and the slab. Atoms count as bonded within 1.22 times the sum of their covalent radii plus 0.1 Å, and hollows of different stacking aren't told apart. Wavenumbers are with the slab held still, so by the reduced mass the stretch of a bond to one of its atoms is too low, by up to about half where that atom is much the lighter.", "search": "The learned potential PET-MAD relaxed 112 starts, which were made by docking it at random sites. It then tried 96 changes to the lowest. Another learned potential relaxed 144 more starts. DFT relaxed 5 of the proposed structures.", "known_errors": ["Against 9 binding energies of H, O and small molecules on Ru, Rh and Ir, derived from measurements, the mean absolute error was 0.33 eV (29% of the mean size) in rev-vdW-DF2, 0.49 (43%) in r²SCAN+rVV10, 0.33 (29%) in optB88-vdW and 0.29 (25%) in RPBE. In rev-vdW-DF2, all of them were too strong. RPBE's error is mostly that of NH₃ and two alkanes, which it binds too weakly or not at all. In rev-vdW-DF2, 7 differences between them of over 0.2 eV (0.61 on average) were 25% off, and 100% had the right sign. So rev-vdW-DF2 missed our pass mark (0.2 eV and 25%, with differences under 50% off and 85% right in sign). Trends between faces are barely tested. No measured case had a halogen, a precursor or a large ligand, or was on Mo or a compound.", "A random 75 early fragments were searched again, about three times as hard and from another seed. In rev-vdW-DF2 that found a state over 0.1 eV lower (3% of a mean formation energy) in 6 of them, by at most 0.8 eV. The larger ones among them had had about 50 to 65 starts on PET-MAD, where later ones have 112."], "first_starts_that_became_something_else_on_PET-MAD": {"CCCHCO* + H*": 2}, "formation_energy_eV": {"reaction": "4 CH4(g) + H2O(g) → CCCHCHO* + 8 H2(g)", "rev-vdW-DF2": 4.27, "r²SCAN+rVV10": 4.61, "optB88-vdW": 4.33, "RPBE": 6.02, "range": "1.75 eV, 36% of their mean size (0.34 eV without RPBE)", "signs": "agree"}, "in_rev-vdW-DF2": {"bonded": "C to 4 Rh; C to 2 Rh; C to 1 Rh (×2); O to 1 Rh", "bonds_to_the_slab_Å": {"C1–Rh(s)": [2.01, 2.02, 2.34, 2.37], "C2–Rh(s)": [2.02, 2.12], "C3–Rh(s)": [2.21], "C5–Rh(s)": [2.22], "O7–Rh(s)": [2.0]}, "own_bonds_Å": {"C1–C2": 1.39, "C2–C3": 1.43, "C3–H4": 1.1, "C3–C5": 1.47, "C5–H6": 1.11, "C5–O7": 1.33}, "bader_charge_e": -0.83, "bader_charges_e": {"C1": -0.3, "C2": -0.24, "C3": -0.04, "H4": 0.08, "C5": 0.58, "H6": 0.06, "O7": -0.98}, "work_function_eV": {"clean": 5.37, "with_it": 5.15}, "d_band_centre_of_the_bonded_atoms_when_clean_eV": -1.69, "largest_move_of_a_slab_atom_Å": 0.12, "wavenumbers_cm-1": "132 139 243 285 340 382 399 452 469 503 687 749 828 867 1036 1172 1265 1311 1422 2915 3028", "poses_and_their_eV_above_it_on_the_structures_mesh": [["C to 4 Rh; C to 2 Rh; C to 1 Rh (×2); O to 2 Rh", 0.0], ["C to 4 Rh; C to 2 Rh; C to 1 Rh (×2); O to 1 Rh", 0.0], ["C to 4 Rh; C to 2 Rh; O to 2 Rh", 0.19], ["C to 4 Rh; C to 2 Rh; O to 1 Rh", 0.21]], "structure_Å": "C1 0.00 0.00 1.06; C2 -1.30 0.04 1.53; C3 -2.29 -0.84 2.07; H4 -1.98 -1.64 2.75; C5 -3.72 -0.51 2.06; H6 -4.36 -1.17 2.67; O7 -4.13 0.75 1.98; Rh(s) 1.14 -1.36 0.10; Rh(s) 1.13 1.35 0.10; Rh(s) -1.59 -1.46 0.07; Rh(s) -1.58 1.41 0.07; Rh(s) -4.25 -1.35 0.08; Rh(s) -4.27 1.37 0.08"}, "run_times": ["a search for a fragment's poses with the learned potential PET-MAD (87 atoms): 1,098 s on 16 vCPUs (Intel Xeon).", "relaxations with a learned potential, and not DFT (87 atoms): 21 s on one shared H100.", "rev-vdW-DF2 relaxation of a slab, 6 runs (80 to 87 atoms): 67 to 403 s each on 16 vCPUs (AMD EPYC, Intel Xeon).", "rev-vdW-DF2 single point on a slab, with a search for lower electronic states, 4 runs (80 to 87 atoms): 36 to 998 s each on 16 vCPUs (AMD EPYC, Intel Xeon).", "r²SCAN+rVV10 single point on a slab, with a search for lower electronic states, 2 runs (80 to 87 atoms): 157 to 277 s each on 16 vCPUs (AMD EPYC).", "optB88-vdW single point on a slab, with a search for lower electronic states, 2 runs (80 to 87 atoms): 83 to 129 s each on 16 vCPUs (AMD EPYC, Intel Xeon).", "RPBE single point on a slab, with a search for lower electronic states, 2 runs (80 to 87 atoms): 80 to 153 s each on 16 vCPUs (Intel Xeon).", "rev-vdW-DF2 force constants of an adsorbate by finite differences in the DFT code, 2 runs (87 atoms): 505 to 564 s each on 16 vCPUs (AMD EPYC)."]}